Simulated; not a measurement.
{"material": "amorphous Al₄₂Mg₂₄Hf₂₂Y₁₂ oxide", "nominal_atomic_percent": {"Al": 16.87, "Hf": 8.84, "Mg": 9.64, "O": 59.84, "Y": 4.82}, "how_its_cells_were_made": "The learned potential PET-MAD-S 1.6 cooled 6 melts of about 102 atoms (starting temperature 3600 to 4300 K) at 78 to 95 K/ps, with its pressure corrected to DFT's, to 45% of their starting temperature, and then to 300 K in a few ps. VASP, in r²SCAN+rVV10 without spin, then relaxed each glass's atoms and volume at 0 K. Springs kept the hot anions from pairing. So fast a quench leaves more disorder than a real glass has, and the composition may really crystallise or unmix.", "cell": "Number 1 of 6. One cell's values scatter about the glass's.", "atoms_in_the_cell": {"Al": 17, "Hf": 9, "Mg": 10, "O": 61, "Y": 5}, "structure": {"method": "A learned potential's quench, last relaxed in r²SCAN+rVV10 by our DFT code.", "cubic_cell_side_angstrom": 10.661, "positions_angstrom": {"Al": [[1.32, 3.15, 3.06], [2.44, 2.31, 9.0], [8.57, 9.47, 8.63], [7.87, 3.03, 10.03], [4.1, 3.41, 4.34], [8.01, 10.43, 4.54], [10.15, 9.33, 0.36], [0.51, 7.79, 8.5], [4.62, 5.91, 6.09], [5.57, 2.72, 8.71], [4.21, 7.71, 3.88], [3.99, 1.03, 6.65], [6.09, 5.24, 2.86], [10.06, 1.3, 10.28], [9.26, 3.42, 1.64], [7.09, 7.27, 4.88], [4.01, 5.78, 1.22]], "Hf": [[7.65, 5.57, 7.59], [10.36, 0.03, 3.06], [2.83, 8.47, 6.73], [0.73, 7.54, 2.43], [2.72, 0.07, 3.91], [8.77, 6.32, 10.59], [2.27, 10.63, 0.25], [10.51, 3.93, 8.0], [5.99, 8.0, 10.38]], "Mg": [[7.72, 8.68, 2.27], [6.15, 10.3, 7.57], [7.24, 0.72, 1.0], [1.66, 5.84, 5.41], [4.83, 10.27, 1.8], [1.15, 5.01, 0.48], [10.06, 8.12, 5.77], [1.54, 2.93, 5.9], [6.93, 2.25, 3.48], [2.66, 7.79, 10.55]], "O": [[9.68, 8.84, 2.0], [2.4, 6.71, 1.73], [8.34, 0.3, 2.84], [1.17, 8.83, 0.52], [3.81, 6.79, 7.39], [6.82, 9.06, 8.89], [0.21, 0.43, 1.06], [10.5, 2.19, 6.73], [0.8, 4.14, 4.42], [8.56, 3.44, 3.21], [2.48, 1.66, 7.32], [9.31, 2.46, 9.06], [8.31, 6.95, 6.11], [6.32, 2.11, 10.22], [3.06, 3.33, 2.93], [8.92, 4.26, 6.49], [3.99, 3.4, 8.68], [3.86, 9.36, 0.2], [8.39, 4.39, 0.42], [3.54, 4.71, 5.38], [1.98, 10.13, 5.73], [1.42, 4.6, 7.02], [9.48, 5.49, 8.77], [1.0, 7.32, 6.78], [3.05, 4.55, 0.39], [3.03, 0.67, 1.96], [7.45, 6.06, 3.65], [8.09, 0.09, 7.47], [10.65, 6.86, 4.2], [7.35, 7.2, 1.02], [1.03, 1.48, 3.73], [5.49, 4.64, 1.33], [4.36, 6.76, 10.38], [1.88, 9.07, 8.46], [6.05, 5.15, 6.61], [9.97, 8.97, 7.62], [9.72, 10.05, 4.94], [8.75, 2.0, 0.73], [5.37, 7.26, 5.17], [5.54, 1.54, 7.41], [1.38, 6.57, 9.55], [5.77, 1.37, 2.16], [4.2, 9.42, 3.48], [7.32, 8.86, 4.21], [5.73, 3.8, 3.87], [7.1, 6.53, 9.26], [10.31, 6.2, 1.29], [4.36, 9.94, 6.83], [7.26, 1.21, 5.1], [1.27, 3.62, 9.41], [1.29, 9.44, 3.2], [3.41, 1.44, 10.16], [0.35, 3.5, 1.64], [9.66, 8.05, 9.82], [2.81, 7.43, 4.87], [7.1, 3.65, 8.47], [3.74, 1.72, 5.0], [4.81, 6.55, 2.71], [9.11, 10.44, 10.05], [0.97, 0.97, 9.4], [6.47, 9.56, 1.02]], "Y": [[0.56, 0.18, 7.26], [8.1, 2.13, 6.85], [9.33, 5.05, 4.47], [4.36, 2.72, 1.1], [2.99, 5.29, 8.81]]}}, "density": {"method": "The volume that VASP's r²SCAN+rVV10 gave after the learned potential's quench.", "known_error": "It was 4% from the measured density (root mean square) in 45 oxide glasses and dense films.", "g_per_cm3": 5.11}, "thermal_conductivity": {"method": "Calculated by the harmonic theory of Allen and Feldman, in r²SCAN+rVV10 without spin, by our plane-wave PAW DFT code. That relaxed the cell's atoms again at its volume, to 0.003 eV/Å, and found its force constants by perturbation theory, at 500 eV and Γ. They were interpolated to 4×4×4 wavevectors, with the long-ranged forces of the Born charges. A mode's diffusivity sums its couplings to the others by the heat flux, and we gave that sum's delta function a Gaussian's standard deviation of 1.3 meV, which is four spacings of the lower half of the modes. The modes have Bose–Einstein statistics, and the structure is frozen at every temperature. Anharmonicity, the long free paths of sound waves, any electrons' heat and a film's interfaces are left out.", "known_error": "It usually reads low, and it failed its check on films. For about 55 bulk oxide glasses at room temperature, it gave a median 0.8 of the measured value, and 0.65 to 1.1 for eight in ten. About a quarter of those were measured as diffusivities, which we multiplied by our own heat capacities. For 19 oxide and nitride films the median was 0.8 too, but that range was 0.5 to 1.6, and it predicted the changes between one laboratory's films no better than assuming none. In–Zn and In–Ga–Zn oxides read 0.45 to 0.75, and no oxide of Hf or Zr could be checked. Other temperatures are nearly unchecked, and the cold values can be much lower still, as Si₃N₄'s was at 100 K.", "at_300_k_w_per_m_k": 0.96, "along_x_y_and_z_at_300_k_w_per_m_k": [0.993, 0.992, 0.895], "by_temperature_w_per_m_k": {"100 K": 0.399, "150 K": 0.604, "200 K": 0.762, "250 K": 0.877, "300 K": 0.96, "400 K": 1.07, "500 K": 1.13, "600 K": 1.16}}, "dielectric_response": {"method": "Perturbation theory in r²SCAN+rVV10 by our DFT code, on a shifted 2×2×2 mesh, with the ions' part from the harmonic modes at Γ. One soft mode can dominate that part in a cell.", "known_error": "These weren't themselves checked against measurements. In 356 oxide cells both constants were a median 2% above those of a method in VASP, whose static constant erred by about 25% against measured oxides. That one was 1.6 to 1.8 times too high for five of nine films with much La or Zr, and only 0.4 to 0.6 of the four highest measured constants, those of Nb₂O₅, SrTa₂O₆, LaLuO₃ and a bismuth borate.", "electronic_dielectric_constant": 3.32, "static_dielectric_constant": 12.9, "mean_born_charges_e": {"Al": 2.75, "Hf": 4.62, "Mg": 2.07, "O": -2.09, "Y": 3.69}}, "run_times": ["r²SCAN+rVV10 relaxation, perturbation theory with a field and Allen–Feldman sums in our DFT code (102 atoms): 609 s on 16 vCPUs (AMD EPYC)."]}